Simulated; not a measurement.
{"formula": "NaIn2NpBr6", "space_group": "R3", "property": "refractive index and optical absorption", "method": {"name": "r²SCAN+rVV10 by independent particles, moved to HSE06's gap, without excitons, local fields, phonons or spin–orbit coupling", "program": "dft", "known_error": "We have no test on magnets, and in our tests on 54 other crystals with direct gaps over 1.2 eV, it missed the refractive index measured below the gap by 3% on average."}, "notes": ["In a magnet one shift for all transitions is crude, and those within an ion's own shell, which colour many such crystals, are missing. With Np, spin–orbit coupling could lower the edge by anything from almost nothing to about 1.2 eV, and no value from this spectrum is corrected for that. If p, d or f levels of Np form a band edge, spin–orbit coupling mixes them, which can brighten a weak or forbidden transition, though not one that parity forbids, and can shrink the spread between polarisations. r²SCAN+rVV10 misplaces the f levels of Np, so the transitions from or to them are unreliable.", "Spin–orbit coupling, which is left out, splits a partly filled f shell, and may change the gap and this spectrum markedly.", "The onsets share the error of HSE06's gap. We have no test on such magnets, and in our tests on four magnetic dioxides of actinides HSE06 missed the measured gap by 0.3 eV on average.", "Coordinates of k are in the reciprocal axes of the conventional cell.", "The remaining notes are on the crystal's structure and ground state.", "A partly filled 5f shell has several states in r²SCAN, and a calculation can end in one that is up to 0.1 eV per atom above the lowest, with another gap and another ranking of the magnetic orders.", "The ground state's moments on neptunium are the spins alone, without the orbital moments that spin–orbit coupling brings. The real moments on neptunium, and their order, may be quite different, or they may vanish.", "r²SCAN puts the filled 5f levels of neptunium too high and the empty ones too low, so the real gap may be much wider than r²SCAN's, as it was by 1.5 to 2 eV in our tests of three dioxides.", "r²SCAN+rVV10 can choose the wrong magnetic order, or give one to a crystal that really has none."], "caution": "The crystal's structure or ground state is in some doubt; see the notes after the results.", "structure": {"cell": {"a": 7.923, "c": 19.165}, "sites": [["Na", "3a", 0, 0, 0], ["In", "3a", 0, 0, 0.2196], ["In", "3a", 0, 0, 0.7252], ["Np", "3a", 0, 0, 0.5051], ["Br", "9b", 0.0102, 0.5926, 0.7615], ["Br", "9b", 0.0259, 0.4138, 0.2674]], "relaxed_in": "r²SCAN+rVV10", "starting_structure": "a calculated one from the Alexandria database"}, "values": {"refractive_index_at_long_wavelengths": 1.9, "electronic_permittivity": 3.61, "refractive_index_at_589_nm": 1.95, "birefringence_at_long_wavelengths": 0.008, "birefringence_at_589_nm": 0.006, "abbe_number": 25, "onset_of_direct_absorption_at_1_per_μm_eV": 4.45, "onset_above_band_gap_eV": 0.85, "onset_of_direct_absorption_at_10_per_μm_eV": 4.81, "direct_absorption_at_589_nm_per_μm": 0, "efficiency_of_an_ideal_solar_cell_0.5_μm_thick_by_direct_absorption_percent": 0.2}, "ground_state": {"method": "r²SCAN+rVV10", "program": "dft", "energy_above_hull_meV_per_atom": 61, "magnetic_order": "ferromagnetic", "kind_of_order_is_decided_in_this_method": false}, "notes_on_the_results": {"notes": ["Every transition is moved up by 1.69 eV, which makes the least direct gap 3.61 eV, as in HSE06. That is also its band gap, to within 0.02 eV.", "The transition across r²SCAN+rVV10's least direct gap, at the zone-boundary point k = (0.5, 0, 0.5), is forbidden or nearly so: its Kane energy 2|p|²/m is under 0.01 eV. The first transition at that point whose mean Kane energy is 1 eV or more lies 2.03 eV higher.", "Direct absorption that is under 1 per μm, but can still matter in a thick piece, begins at the least direct gap of 3.61 eV.", "Some polarisation reaches 1 per μm at 4.38 eV, and at 4.52 eV all of them do, a spread of 0.14 eV. By axis, it is first reached at 4.52 eV across c and 4.38 eV along c.", "Up to 11 eV, the mean ε₂, smoothed by 0.1 eV, has peaks of 1.4 at 5.0 eV, 4.1 at 6.0 eV and 7.6 at 7.2 eV.", "The remaining notes are on the crystal's structure and ground state.", "The magnetic order is undecided, since the lowest states are too close to rank with confidence. The spins lie 7.9 Å or more apart and hardly couple, so they would be paramagnetic at all but the lowest temperatures."]}, "run_times": {"this_property": ["HSE06 single point with band energies, 2 runs (10 atoms, 3×3×3 k-mesh, bands at 3 k-points, spin-polarised): 3.2 to 7.7 min each on 16 vCPUs (Intel Xeon).", "PBEsol+U single point, 3 runs (10 atoms, 2×2×2 k-mesh, spin-polarised): 7 to 49 s each on 4 vCPUs (Intel Xeon), summing to 84 s.", "PBEsol+U search for the lowest filling of the orbitals (10 atoms, 2×2×2 k-mesh, spin-polarised, light settings): 34 s on 4 vCPUs (Intel Xeon).", "r²SCAN+rVV10 single point with independent-particle optics, 2 runs (10 atoms, 128 k-points, spin-polarised): 2.1 min (1 k-point for the optics, 33 empty bands) and 5.3 min (72 empty bands, k·p interpolation between the k-points) on 16 vCPUs.", "Together these used 5.0 vCPU-hours."]}}